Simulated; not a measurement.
{"formula": "Sc5Ru4Ga", "space_group": "P4/mmm", "property": "plasma frequency and Fermi velocity", "method": {"name": "r²SCAN", "program": "The DFT code and BoltzTraP2 26.3.1", "known_error": "In our tests on 28 metals, its plasma frequencies missed the measured ones by 13% in the median and were mostly too high, most of all in the magnets Fe and FeSn, at 1.7 and 2.6 times the measured."}, "notes": ["BoltzTraP2 interpolated the bands from 814 irreducible k-points. The sums over the Fermi surface are at 300 K, without spin–orbit coupling. The plasma frequency is Drude's, unscreened. All electrons are taken to have one mean free path λ, which isn't calculated. Correlations that make electrons heavier are left out."], "structure": {"cell": {"a": 3.23, "c": 16.091}, "sites": [["Sc", "1a", 0, 0, 0], ["Sc", "2g", 0, 0, 0.1955], ["Sc", "2g", 0, 0, 0.3884], ["Ru", "2h", 0.5, 0.5, 0.0998], ["Ru", "2h", 0.5, 0.5, 0.299], ["Ga", "1d", 0.5, 0.5, 0.5]], "relaxed_in": "r²SCAN", "starting_structure": "a calculated one from the Alexandria database"}, "values": {"plasma_frequency_eV": 5.68, "rms_fermi_velocity_1e5_m_per_s": 6.23, "resistivity_times_mean_free_path_1e-16_ohm_m2": 10.1, "lowest_plasma_frequency_eV": 4.61, "highest_plasma_frequency_eV": 6.15, "resistivity_times_mean_free_path_along_best_axis_1e-16_ohm_m2": 8.6, "resistivity_times_mean_free_path_along_worst_axis_1e-16_ohm_m2": 15.6}, "ground_state": {"method": "r²SCAN", "program": "dft", "energy_above_hull_meV_per_atom": 18, "magnetic_order": "none"}, "notes_on_the_results": {"notes": ["The plasma frequency is 6.15 eV in the ab plane and 4.61 along c, with a root mean square of 5.68. On their own k-mesh, these sums have 0.53 states per eV and atom at the Fermi level.", "The resistivity times λ is 8.60 × 10⁻¹⁶ Ω m² in the ab plane and 15.6 along c, with a harmonic mean of 10.1."]}, "run_times": {"this_property": ["r²SCAN single point with band energies (10 atoms, 288 k-points, bands at 56 k-points): 14 s on 4 vCPUs (AMD EPYC).", "r²SCAN single point with band energies, 6 runs (10 atoms, 288 k-points): from 8 s (bands at 132 k-points) to 22 s (bands at 814 k-points) on 16 vCPUs (AMD EPYC), summing to 96 s.", "BoltzTraP2, band interpolation and Boltzmann transport, 4 runs (10 atoms, 9 bands): from 8 s (56 irreducible k-points) to 13 s (814 irreducible k-points) on 4 vCPUs (AMD EPYC), summing to 41 s.", "Together these used 29 vCPU-minutes."]}}